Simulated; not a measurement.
{"formula": "CaLa4Mg5", "space_group": "P4/mmm", "property": "relaxed structure and formation energy", "method": {"name": "r²SCAN", "program": "dft", "known_error": "On alloys and other crystals with few anions or none in our tests, it missed measured formation enthalpies by 0.05 eV per atom and volumes by 1.5% on average. Its competing phases and elements may have used any of our builds. Put on one zero, their energies agreed within 0.13 meV per atom in nine of ten, but about one magnetic run in fifty ended in another state."}, "notes": ["A learned potential took the relaxation's first steps, and DFT finished it. No distortion of lower symmetry was looked for, except any that an order of spins or orbitals brings, so the crystal may be unstable against one.", "The hull is built from a list of measured and predicted phases of these elements, in the same method. Most of those were relaxed by a learned potential and then loosely by DFT, which in a few left the potential's cell as it was.", "The states at the Fermi level are averaged over about 0.1 eV.", "A label such as La1 counts that element's sites, in the structure's order.", "The formation energy is relative to fcc Ca, double hcp La and hcp Mg.", "Our list of phases has no other structure of this formula, so none was compared."], "caution": "Some of these results are doubtful; see the notes after them.", "values": {"formation_energy_eV_per_atom": -0.116, "energy_above_hull_meV_per_atom": 7, "cohesive_energy_eV_per_atom": 2.75, "band_gap_eV": 0.0, "states_at_fermi_level_per_eV_per_atom": 0.81, "unenhanced_sommerfeld_coefficient_mJ_per_K2_per_mol_of_atoms": 1.9, "density_g_per_cm3": 3.77, "volume_Å3_per_atom": 31.57, "magnetic_order": "ferrimagnetic", "kind_of_order_is_decided_in_this_method": false, "net_moment_μB_per_formula_unit": 0.13, "dimensions_of_bonding": 3, "is_polar": false, "nearest_neighbours_Å": {"La–Mg": 3.44, "Ca–Mg": 3.45}, "neighbours": {"Ca": "8 Mg at 3.45 Å, 2 La at 3.98 Å and 4 Ca at 3.99 Å", "La1": "8 Mg (4 at 3.44 and 4 at 3.46 Å), 5 La (1 at 3.93 and 4 at 3.99 Å) and 1 Ca at 3.98 Å", "La2": "8 Mg (4 at 3.44 and 4 at 3.46 Å) and 6 La (1 at 3.93, 4 at 3.99 and 1 at 4.02 Å)", "Mg1": "8 La at 3.46 Å", "Mg2": "4 Ca at 3.45 Å and 4 La at 3.46 Å", "Mg3": "8 La at 3.44 Å [cube]"}, "shortest_distances_of_other_pairs_Å": {"Mg–Mg": 3.96}, "lowest_mixture_of_other_formulas": [{"formula": "LaMg", "space_group": "Pm-3m", "share_of_atoms": 0.6, "formation_energy_eV_per_atom": -0.125, "structure_is_from": "the Materials Project"}, {"formula": "CaLaMg2", "space_group": "Fm-3m", "share_of_atoms": 0.4, "formation_energy_eV_per_atom": -0.12, "structure_is_from": "the Materials Project"}], "energy_above_that_mixture_meV_per_atom": 7}, "structure": {"cell": {"a": 3.989, "c": 19.844}, "sites": [["Ca", "1a", 0, 0, 0], ["La", "2g", 0, 0, 0.2008], ["La", "2g", 0, 0, 0.3987], ["Mg", "1d", 0.5, 0.5, 0.5], ["Mg", "2h", 0.5, 0.5, 0.0998], ["Mg", "2h", 0.5, 0.5, 0.2996]], "relaxed_in": "r²SCAN", "before_relaxation": {"source": "a calculated one from the Alexandria database", "space_group": "P4/mmm", "cell": {"a": 3.985, "c": 19.648}, "sites": [["Ca", "1a", 0, 0, 0], ["La", "2g", 0, 0, 0.2015], ["La", "2g", 0, 0, 0.3994], ["Mg", "1d", 0.5, 0.5, 0.5], ["Mg", "2h", 0.5, 0.5, 0.1004], ["Mg", "2h", 0.5, 0.5, 0.2999]]}}, "notes_on_the_results": {"notes": ["The relaxed crystal is itself among the listed phases, one from Alexandria.", "The magnetic order is undecided, since the lowest states are too close to rank with confidence. DFT often gives a metal weak moments that the real one lacks, so this one's may not be real."]}, "run_times": {"relaxation_and_ground_state": ["The learned potential PET-MAD, first guess at the structure, which DFT may not use (10 atoms): 11 s on 4 vCPUs (Intel Xeon).", "r²SCAN single point, 8 runs (10 atoms): from 11 s (98 k-points, light settings) to 37 s (98 k-points, spin-polarised, light settings) on 4 vCPUs (AMD EPYC), summing to 3.0 min.", "r²SCAN single point, 6 runs (spin-polarised): from 10 s to 22 s (both of those: 20 atoms, 50 k-points, light settings) on 16 vCPUs (AMD EPYC), summing to 88 s.", "r²SCAN relaxation (10 atoms, 128 k-points, spin-polarised, 4 steps): 20 s on 16 vCPUs (AMD EPYC).", "r²SCAN single point with band energies (10 atoms, 324 k-points, bands at 96 k-points, spin-polarised): 23 s on 16 vCPUs (AMD EPYC).", "Together these used 48 vCPU-minutes."]}}